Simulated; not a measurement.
{"formula": "CrMo2Se2S4", "space_group": "R3m", "property": "refractive index and optical absorption", "method": {"name": "r²SCAN+rVV10 by independent particles, moved to HSE06's gap, without excitons, local fields, phonons or spin–orbit coupling", "program": "dft", "known_error": "We have no test on magnets, and in our tests on 54 other crystals with direct gaps over 1.2 eV, it missed the refractive index measured below the gap by 3% on average."}, "notes": ["In a magnet one shift for all transitions is crude, and those within an ion's own shell, which colour many such crystals, are missing. Local fields would lower the index and the absorption most for light polarised perpendicular to its layers. In our tests on four layered semiconductors, that index less the one within the layers was 0.2 to 0.6 too high, so a large birefringence may be half the real one, and a small one many times too small or of the wrong sign.", "HSE06 can open a false gap in a magnetic chalcogenide, pnictide or intermetallic compound of V, Cr, Fe, Co or Ni that is really a metal, or make a real gap far too wide: in one of our tests three times the measured one.", "The onsets share the error of HSE06's gap. In our tests on 44 magnetic insulators of 3d metals, HSE06 missed the measured gap, mostly an edge of absorption, by 0.7 eV on average, and was usually too wide.", "The remaining notes are on the crystal's structure and ground state.", "r²SCAN+rVV10 can choose the wrong magnetic order, or give one to a crystal that really has none."], "caution": "Some of these results are doubtful; see the notes after them.", "structure": {"cell": {"a": 3.203, "c": 56.737}, "sites": [["Cr", "3a", 0, 0, 0], ["Mo", "3a", 0, 0, 0.2213], ["Mo", "3a", 0, 0, 0.4454], ["Se", "3a", 0, 0, 0.3052], ["Se", "3a", 0, 0, 0.3615], ["S", "3a", 0, 0, 0.0849], ["S", "3a", 0, 0, 0.1394], ["S", "3a", 0, 0, 0.5274], ["S", "3a", 0, 0, 0.5819]], "relaxed_in": "r²SCAN+rVV10", "starting_structure": "a calculated one from the Alexandria database"}, "values": {"refractive_index_at_long_wavelengths": 3.99, "electronic_permittivity": 15.9, "refractive_index_at_589_nm": 4.14, "refractive_index_at_589_nm_by_polarisation": {"across c": 4.45, "along c": 3.46}, "birefringence_at_long_wavelengths": 1.366, "birefringence_at_589_nm": 1.148, "abbe_number": null, "onset_of_direct_absorption_at_1_per_μm_eV": 0.79, "onset_above_band_gap_eV": 0.57, "onset_of_direct_absorption_at_10_per_μm_eV": 0.83, "direct_absorption_at_589_nm_per_μm": 15, "efficiency_of_an_ideal_solar_cell_0.5_μm_thick_by_direct_absorption_percent": 1.5}, "ground_state": {"method": "r²SCAN+rVV10", "program": "dft", "energy_above_hull_meV_per_atom": 62, "magnetic_order": "antiferromagnetic"}, "notes_on_the_results": {"notes": ["Every transition is moved up by 0.07 eV, which makes the least direct gap 0.79 eV, as in HSE06. The band gap in HSE06 is 0.22 eV, and without phonons nothing is absorbed between the two.", "The transition across r²SCAN+rVV10's least direct gap is weak: its Kane energy 2|p|²/m is 0.42 eV, as a mean over polarisations (0.63 across c and 0.00 along c). The first transition at that point whose mean Kane energy is 1 eV or more lies 1.89 eV higher. But absorption is strong just above that gap, so the transition across the least direct gap doesn't describe the edge.", "Some polarisation reaches 1 per μm at 0.79 eV, and at 1.48 eV all of them do, a spread of 0.69 eV. By axis, it is first reached at 0.79 eV across c and 1.48 eV along c.", "Up to 8 eV, the mean ε₂, smoothed, has peaks of 12 at 0.9 eV and 21 at 3.0 eV.", "Light of 589 nm lies above the direct gap, so the index there is the real part of a complex one, which we haven't tested and which can change fast with the wavelength. The mean index rises by 0.5176 from 656 to 486 nm, for an Abbe number of 6.1, which doesn't count, since the crystal absorbs at or near those wavelengths.", "Sunlight (AM1.5G) offers 69.0 mA/cm² above the band gap of 0.22 eV, of which a film 500 nm thick on a mirror, with no reflection at its front, absorbs 54.9 by direct transitions. With only the radiative loss of a perfect absorber with that gap, a film's efficiency would be 1.5%.", "The order of its spins splits polarisations that the given structure makes alike, so the spread of the onsets is unsure, and the birefringence may owe something to that order.", "The remaining notes are on the crystal's structure and ground state.", "The crystal's relaxation began in space group P3m1 with 9 atoms in the primitive cell, and didn't keep that symmetry.", "Calculated moments can open a gap as narrow as this crystal's in one that is really a metal, as r²SCAN's do in TaSe₂, though a real gap may also be wider."]}, "run_times": {"this_property": ["HSE06 single point with band energies, 4 runs (36 atoms, 12 k-points, spin-polarised): from 4.0 min (bands at 9 k-points) to 11 min (bands at 16 k-points) on 32 vCPUs (AMD EPYC), summing to 29 min.", "PBEsol+U single point, 4 runs (36 atoms, 9 k-points, spin-polarised): 31 to 62 s each on 4 vCPUs (AMD EPYC), summing to 3.3 min.", "PBEsol+U search for the lowest filling of the orbitals (36 atoms, 9 k-points, spin-polarised, light settings): 2.9 min on 16 vCPUs (AMD EPYC).", "HSE06 single point with band energies (36 atoms, 12 k-points, bands at 9 k-points, spin-polarised): 20 min on 32 vCPUs (Intel Xeon).", "r²SCAN+rVV10 single point with independent-particle optics, 2 runs (36 atoms, 60 k-points, spin-polarised): 4.2 min (1 k-point for the optics, 109 empty bands) and 83 min (191 empty bands) on 16 vCPUs (AMD EPYC).", "Together these used 50 vCPU-hours."]}}